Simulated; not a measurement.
{"formula": "Hf3Pd4P4", "space_group": "Pm", "property": "electric field gradients and quadrupole couplings", "method": {"name": "r²SCAN", "program": "dft", "known_error": "In our tests on 74 crystals, 83 quadrupole couplings of various elements lay typically 10% from the measured ones, and within 25% four times in five, though small ones can be far off."}, "notes": ["The gradients are for atoms at rest. Vzz is the tensor's principal value of largest size. A coupling is the size of eQVzz/h, for the isotope's tabulated quadrupole moment Q (Stone, IAEA, INDC(NDS)-0833, 2021). A site's number counts its element's sites in the structure's order.", "Spin–orbit coupling is left out, which can move the gradients at and beside Hf. In our tests it moved some heavy elements' by next to nothing, and Bi's in Bi₂Se₃ by over half."], "caution": "Some of these results are doubtful; see the notes after them.", "structure": {"cell": {"a": 6.479, "b": 3.777, "c": 7.454, "beta": 90.57}, "sites": [["Hf", "1a", 0, 0, 0], ["Hf", "1a", 0.4969, 0, 0.1454], ["Hf", "1b", 0.5706, 0.5, 0.5149], ["Pd", "1a", 0.3893, 0, 0.766], ["Pd", "1a", 0.8895, 0, 0.3927], ["Pd", "1b", 0.1832, 0.5, 0.2729], ["Pd", "1b", 0.6768, 0.5, 0.8882], ["P", "1a", 0.2929, 0, 0.4533], ["P", "1a", 0.8014, 0, 0.7022], ["P", "1b", 0.2755, 0.5, 0.9545], ["P", "1b", 0.7854, 0.5, 0.202]], "relaxed_in": "r²SCAN", "starting_structure": "a calculated one from the Open Quantum Materials Database"}, "values": {"sites": {"Hf1": {"Vzz_1e21_V_per_m2": -7.91, "asymmetry": 0.04, "Vzz_axis": "towards a neighbouring P", "isotope": "177Hf", "quadrupole_coupling_size_MHz": 645, "highest_NQR_line_MHz": 138}, "Hf2": {"Vzz_1e21_V_per_m2": -7.34, "asymmetry": 0.05, "Vzz_axis": "at 18° to its shortest bond (to P)", "isotope": "177Hf", "quadrupole_coupling_size_MHz": 598, "highest_NQR_line_MHz": 128}, "Hf3": {"Vzz_1e21_V_per_m2": 11.3, "asymmetry": 0.66, "Vzz_axis": "at 56° to its shortest bond (to P)", "isotope": "177Hf", "quadrupole_coupling_size_MHz": 921, "highest_NQR_line_MHz": 188}, "Pd1": {"Vzz_1e21_V_per_m2": null}, "Pd2": {"Vzz_1e21_V_per_m2": null}, "Pd3": {"Vzz_1e21_V_per_m2": null}, "Pd4": {"Vzz_1e21_V_per_m2": null}, "P1": {"Vzz_1e21_V_per_m2": 1.36, "asymmetry": 0.16}, "P2": {"Vzz_1e21_V_per_m2": -6.36, "asymmetry": 0.8}, "P3": {"Vzz_1e21_V_per_m2": 5.37, "asymmetry": 0.26}, "P4": {"Vzz_1e21_V_per_m2": 2.71, "asymmetry": 0.14}}}, "ground_state": {"method": "r²SCAN", "program": "dft", "energy_above_hull_meV_per_atom": 10, "magnetic_order": "none"}, "notes_on_the_results": {"notes": ["In 10²¹ V/m², Vzz comes out as −4.84 (asymmetry 0.07) at Pd1, −4.44 (asymmetry 0.24) at Pd2, +2.32 (asymmetry 0.85) at Pd3 and +3.55 (asymmetry 0.19) at Pd4. That isn't given as a value, since it's what is left of large parts that cancel, on which our codes have disagreed.", "At P1, P2, P3 and P4, a coarser mesh of k-points may change the gradient by up to a quarter, or by 0.04 × 10²¹ V/m² where it is small.", "Where the asymmetry is near 1, Vzz's sign and axis say little."]}, "run_times": {"this_property": ["r²SCAN single point with electric field gradients, 2 runs (11 atoms): 25 s (480 k-points) and 43 s (1,008 k-points) on 16 vCPUs (AMD EPYC)."]}}